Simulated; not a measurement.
{"material": "amorphous Ge₃₆Hf₂₇Ta₂₆Si₁₁ oxide", "family": "optical oxide films and glasses", "design": {"base": "Ge", "second": "Hf", "second_percent": 27, "third": "Ta", "third_percent": 26, "fourth": "Si", "fourth_percent": 11}, "nominal_atomic_percent": {"Ge": 11.5, "Hf": 8.63, "O": 68.05, "Si": 3.51, "Ta": 8.31}, "method": "One cell of this glass, which learned potentials quenched from the melt and DFT then relaxed. One cell's values scatter about the glass's. Springs kept the hot anions from pairing. So fast a quench leaves more disorder than a real glass has, and the composition may really crystallise or unmix. VASP then calculated the cells in r²SCAN+rVV10 at one k-point, without spin. A cell counts as relaxed if no force is over 0.15 eV/Å. A learned potential proposes how the ions follow a strain or a field, and directions in which it slides are pinned. That can leave one cell's modulus a fifth too high. The moduli are Voigt's averages, an upper bound. Neighbours are counted within 1.32 times the cation's usual distance to its three nearest anions, and their means are over the cations. The mean bond length averages each kind of bond's median. The formation energy is from the elements' crystals and molecules, whose runs had their own cutoff and k-meshes, with no correction. The electrons' responses are plain r²SCAN's. The spectrum is of independent electrons on a finer mesh, with the empty bands raised by HSE06's shift. Tauc's line is fitted where α is 30,000 to 200,000 per cm, and no gap is given where it ends well below the cells' lowest transitions. The index is at 633 nm, from ε∞ in a finite field, with that spectrum's dispersion.", "check_against_measurements": {"summary": "Against measurements on dense films and bulk glasses of oxides and oxynitrides, this method's mean error, and its root-mean-square error in a change, were: density 1% low and 5% (45 cases); Young's modulus 18% low and 21% (29 cases); index 1% high and 3% (34 cases); dielectric constant κ 3% low and 37% (76 cases); Tauc gap 13% low and 23% (31 cases, and 1 with no value). Over amorphous materials of all sorts, they were 1% high and 2% for 50 bond lengths, and 1% high and 13% for 53 coordination numbers. No formation energy or thermal conductivity was compared.", "properties": {"density": {"bar": "met", "least_change_taken_as_resolved": "12%"}, "Young's modulus": {"bar": "missed, with an error in a change of 21% (23% among films), against a bar of 11% and 64% for predicting no change", "least_change_taken_as_resolved": "26%"}, "refractive index": {"bar": "missed, with an error in a change of 4.1% among films, against a bar of 3.5% and 19% for predicting no change", "least_change_taken_as_resolved": "7%"}, "dielectric constant κ": {"bar": "missed, with an error in a change of 37% (45% among films), against a bar of 15% and 90% for predicting no change", "least_change_taken_as_resolved": "57%"}, "Tauc gap": {"bar": "missed, with an error in a change of 23%, against a bar of 9% and 39% for predicting no change", "least_change_taken_as_resolved": "26%"}, "mean bond length": {"bar": "missed, with an error in a change of 2.7% among films, against a bar of 2% and 22% for predicting no change", "least_change_taken_as_resolved": "4%"}, "mean coordination number": {"bar": "missed, with an error in a change of 13% (15% among films), against a bar of 10% and 69% for predicting no change", "least_change_taken_as_resolved": "17%"}}}, "atoms_in_the_cell": {"Ge": 11, "Hf": 9, "O": 68, "Si": 4, "Ta": 8}, "density_g_per_cm3": 6.664, "youngs_modulus_gpa": 108.965, "mean_coordination": 5.312, "mean_bond_length_angstrom": 1.933, "formation_energy_ev_per_atom": -2.769, "static_dielectric_constant": 12.896, "refractive_index": 1.948, "tauc_gap_ev": 5.213, "bulk_modulus_gpa": 100.949, "shear_modulus_gpa": 41.272, "electronic_dielectric_constant": 3.687, "hse06_gap_between_levels_at_gamma_ev": 5.235, "failures": [], "structure_from_the_learned_potential": {"cubic_cell_side_angstrom": 10.928, "positions_angstrom": {"Ge": [[6.55, 8.574, 9.244], [4.725, 10.646, 10.643], [9.539, 10.212, 5.111], [0.379, 8.6, 0.456], [4.441, 1.045, 5.059], [3.23, 3.72, 6.697], [10.356, 7.142, 5.851], [1.209, 9.531, 6.855], [5.743, 0.151, 2.494], [6.847, 10.35, 6.822], [10.153, 2.352, 5.179]], "Hf": [[3.097, 7.895, 9.429], [1.431, 4.85, 3.976], [8.307, 0.271, 10.852], [2.845, 7.076, 6.101], [8.858, 6.279, 10.499], [3.308, 6.663, 1.412], [8.731, 1.953, 8.192], [7.081, 3.777, 0.289], [9.444, 3.234, 2.289]], "O": [[0.49, 8.942, 2.197], [0.346, 10.372, 4.3], [1.064, 6.736, 4.919], [10.551, 7.199, 10.744], [1.215, 1.267, 10.186], [9.483, 1.397, 1.179], [6.414, 10.048, 10.329], [6.576, 6.039, 7.859], [9.518, 7.287, 4.285], [7.316, 2.725, 6.946], [10.302, 1.719, 3.438], [10.083, 4.888, 3.285], [4.687, 5.605, 2.786], [8.025, 5.051, 5.899], [3.495, 2.17, 5.96], [0.669, 3.307, 4.951], [8.543, 6.836, 1.571], [6.841, 6.839, 3.804], [5.453, 0.254, 6.188], [2.14, 7.896, 0.295], [8.515, 2.937, 4.541], [9.738, 0.823, 6.037], [5.193, 3.033, 1.317], [10.534, 8.967, 6.266], [6.822, 5.555, 10.419], [3.696, 5.958, 10.431], [7.456, 4.167, 2.37], [9.928, 3.145, 6.884], [2.856, 5.052, 5.57], [9.021, 4.321, 0.414], [4.586, 1.368, 10.158], [3.106, 8.29, 2.966], [9.728, 9.927, 0.72], [9.796, 0.372, 9.297], [1.868, 8.178, 7.769], [5.098, 7.735, 1.569], [5.892, 9.663, 3.513], [5.427, 1.54, 3.613], [0.177, 5.963, 7.024], [7.02, 0.663, 1.474], [4.387, 10.67, 1.429], [7.94, 9.711, 5.654], [1.462, 0.23, 2.2], [5.953, 3.791, 4.846], [1.743, 3.559, 7.61], [10.363, 2.906, 9.281], [0.824, 4.855, 9.745], [1.915, 5.61, 2.25], [5.197, 7.566, 9.632], [0.838, 9.585, 9.964], [1.06, 0.047, 7.787], [6.126, 8.97, 7.609], [7.769, 2.17, 10.049], [3.713, 9.76, 9.591], [8.836, 7.234, 6.828], [4.434, 7.485, 5.082], [3.699, 6.565, 7.893], [2.258, 9.14, 5.508], [0.381, 3.328, 1.417], [5.305, 3.773, 9.957], [9.012, 5.24, 8.529], [7.62, 0.275, 8.108], [3.357, 0.056, 4.132], [4.53, 4.203, 7.711], [3.257, 3.515, 3.5], [9.029, 10.241, 3.412], [8.085, 7.977, 9.685], [2.829, 3.261, 10.928]], "Si": [[7.396, 3.57, 5.592], [8.089, 5.907, 7.305], [0.479, 0.104, 9.352], [4.341, 2.802, 10.821]], "Ta": [[5.103, 5.547, 9.012], [4.993, 3.823, 3.167], [2.038, 9.803, 3.466], [0.936, 3.135, 10.636], [10.448, 10.928, 2.33], [0.071, 4.37, 8.033], [5.307, 7.859, 3.409], [8.508, 6.134, 3.212]]}}, "structure_relaxed_by_dft": {"cubic_cell_side_angstrom": 10.799, "positions_angstrom": {"Ge": [[6.317, 8.234, 8.901], [4.499, 10.487, 10.303], [9.427, 9.958, 4.991], [0.346, 8.512, 0.441], [4.444, 1.124, 4.86], [3.307, 3.684, 6.623], [10.359, 7.273, 6.096], [1.367, 9.601, 6.715], [5.871, 0.169, 2.215], [6.679, 10.222, 6.704], [10.008, 2.363, 5.168]], "Hf": [[2.848, 7.71, 9.283], [1.901, 3.997, 3.486], [8.069, 10.553, 10.227], [2.746, 6.859, 5.972], [8.58, 6.279, 10.529], [3.345, 6.516, 1.427], [8.772, 1.795, 7.982], [6.944, 3.41, 0.105], [9.243, 3.438, 2.442]], "O": [[0.501, 8.937, 2.167], [0.324, 10.352, 4.256], [0.958, 6.94, 5.081], [10.344, 7.086, 10.67], [1.2, 1.155, 10.193], [9.894, 1.799, 0.999], [6.106, 9.859, 9.922], [6.511, 6.429, 8.025], [9.533, 8.004, 4.489], [7.265, 2.528, 6.819], [9.977, 1.757, 3.404], [9.311, 5.315, 3.26], [4.707, 4.953, 2.074], [7.66, 5.039, 6.144], [3.418, 2.108, 5.886], [0.607, 3.339, 4.796], [8.232, 7.292, 1.488], [6.781, 6.87, 3.886], [5.344, 0.353, 6.111], [2.055, 7.698, 0.364], [8.473, 3.175, 4.556], [9.56, 0.829, 5.985], [5.177, 2.374, 1.132], [10.462, 9.104, 6.485], [6.637, 5.328, 10.252], [3.471, 5.748, 10.279], [7.187, 3.333, 2.153], [9.909, 3.183, 6.861], [2.873, 4.853, 5.356], [8.8, 4.357, 0.546], [4.134, 1.297, 9.765], [3.186, 8.334, 2.873], [9.692, 9.907, 0.587], [9.784, 0.222, 9.012], [1.913, 8.132, 7.518], [5.152, 7.387, 1.701], [5.973, 9.644, 3.385], [5.703, 1.416, 3.524], [0.264, 6.007, 7.292], [7.252, 0.368, 1.195], [4.443, 10.495, 1.265], [7.772, 9.625, 5.527], [1.419, 0.427, 2.187], [5.915, 3.746, 4.711], [1.868, 3.629, 7.652], [10.181, 2.782, 9.236], [0.735, 4.591, 9.96], [2.158, 5.757, 2.741], [4.94, 7.44, 9.645], [0.868, 9.318, 9.714], [1.321, 0.205, 7.726], [5.814, 8.852, 7.355], [7.687, 1.918, 9.801], [3.444, 9.563, 9.348], [8.746, 7.227, 6.828], [4.369, 7.322, 5.005], [3.538, 6.343, 7.809], [2.378, 9.24, 5.347], [0.51, 3.671, 1.921], [4.978, 3.659, 9.952], [8.867, 5.268, 8.604], [7.593, 0.067, 8.049], [3.441, 0.156, 3.844], [4.733, 4.166, 7.513], [3.533, 2.874, 3.34], [8.889, 10.186, 3.266], [7.919, 8.193, 9.651], [2.584, 3.044, 0.4]], "Si": [[7.266, 3.579, 5.614], [7.962, 5.957, 7.411], [0.595, 0.046, 9.206], [4.034, 2.578, 10.734]], "Ta": [[4.934, 5.419, 9.021], [5.303, 3.453, 2.904], [2.027, 9.782, 3.407], [0.601, 2.866, 0.091], [10.298, 0.16, 2.226], [0.171, 4.325, 8.146], [5.215, 7.953, 3.452], [8.524, 6.962, 3.26]]}}, "run_times": ["melt and quench on the learned potential PET-MAD-S 1.6 (with VASP's single points, to correct its pressure), 6 runs (97 to 101 atoms): 7,468 to 16,866 s each on 4 vCPUs (AMD EPYC).", "r²SCAN+rVV10 relaxation in VASP, 6 runs (97 to 101 atoms): 704 to 4,331 s each on 16 vCPUs (AMD EPYC, Intel Xeon).", "r²SCAN response to a field in VASP, 4 runs (97 to 100 atoms): 1,411 to 2,512 s each on 16 vCPUs (AMD EPYC, Intel Xeon).", "r²SCAN+rVV10 force constants in VASP, 4 runs (97 to 100 atoms): 1,061 to 1,282 s each on 16 vCPUs (AMD EPYC, Intel Xeon).", "r²SCAN+rVV10 elastic constants in VASP, 6 runs (97 to 101 atoms): 1,578 to 3,255 s each on 16 vCPUs (AMD EPYC, Intel Xeon).", "HSE06 levels in VASP, 4 runs (97 to 100 atoms): 176 to 364 s each on 16 vCPUs (AMD EPYC, Intel Xeon).", "r²SCAN optical spectrum in VASP, 4 runs (97 to 100 atoms): 771 to 1,019 s each on 16 vCPUs (AMD EPYC)."]}